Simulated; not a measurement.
{"formula": "Sr2MnNpO6", "space_group": "P2_1/c", "property": "magnetic ground state among collinear orders", "method": {"name": "r²SCAN+U (U = 1.7 eV on Mn and 1 eV on Np)", "program": "dft", "known_error": "On oxides and halides with a U in our tests, it told rightly whether a magnet has a net moment or is an antiferromagnet in 158 of 184, missed measured ordered moments by 0.3 μB on average, and gave an order to 10 of 11 that really have none."}, "notes": ["The moments are spins alone, and a site's is that within a sphere whose radius is about 0.4 of its atom's shortest bond.", "A label such as O1 counts that element's sites, in the structure's order.", "The values with spin–orbit coupling rest on a further run, with no atom moved and the spins started along c. All the others leave it out. A small change in an actinide's spin doesn't show that the coupling matters little.", "The moments on neptunium are the spins alone, without the orbital moment, which opposes the spin and is usually as large or larger. The real moments on neptunium, and their order, may be quite different, or they may vanish.", "In our tests on oxides, the gap in r²SCAN with a U missed measured ones by 0.5 eV on average, and was about as often too wide as too narrow."], "caution": "Some of these results are doubtful; see the notes after them.", "structure": {"cell": {"a": 5.806, "b": 5.86, "c": 10.05, "beta": 125.17}, "sites": [["Sr", "4e", 0.2415, 0.0361, 0.749], ["Mn", "2a", 0, 0, 0], ["Np", "2d", 0.5, 0, 0.5], ["O", "4e", 0.1771, 0.2081, 0.4614], ["O", "4e", 0.2511, 0.7161, 0.4585], ["O", "4e", 0.3298, 0.0206, 0.2533]], "relaxed_in": "r²SCAN+U (U = 1.7 eV on Mn and 1 eV on Np)", "starting_structure": "a calculated one from the Alexandria database"}, "values": {"magnetic_order": "ferromagnetic", "kind_of_order_is_decided_in_this_method": true, "net_moment_μB_per_formula_unit": 6.0, "magnetisation_T": 0.5, "site_moments_μB": {"Mn": 4.08, "Np": 1.37, "O1": -0.05, "O2": -0.05, "O3": -0.05}, "with_spin_orbit": {"sizes_of_spin_moments_μB": {"Mn": 4.08, "Np": 1.27}, "net_spin_moment_μB_per_formula_unit": 5.93}, "without_it_on_the_same_k_points": {"sizes_of_spin_moments_μB": {"Mn": 4.08, "Np": 1.37}, "net_spin_moment_μB_per_formula_unit": 6.0}, "list_of_orders": [{"order": "parallel spins", "energy_meV_per_magnetic_atom": 0}, {"order": "spins opposed in half of the Mn–Np pairs at 4.11 Å, none at 4.12 Å and 2/5 of the Mn–Mn pairs at 5.82 Å", "energy_meV_per_magnetic_atom": 22}, {"order": "spins opposed in 1/4 of the Mn–Np pairs at 4.11 Å, 1/4 at 4.12 Å and 1/5 of the Mn–Mn pairs at 5.82 Å", "energy_meV_per_magnetic_atom": 35}, {"order": "Mn opposed to Np (spins opposed in all of the Mn–Np pairs at 4.11 Å, all at 4.12 Å and none of the Mn–Mn pairs at 5.82 Å) (0.7 μB on Np)", "energy_meV_per_magnetic_atom": 123}]}, "ground_state": {"method": "r²SCAN+U", "program": "dft", "energy_above_hull_meV_per_atom": 3}, "notes_on_the_results": {"notes": ["By their coarse meshes of k-points, the list's energies can be several meV off.", "The pairs that O bridges at over 140° are Mn–O–Np at 4.11 Å (155°) and 4.12 Å (155 to 156°).", "This is the lowest state found from 16 collinear starts. The list's distances and energies, per Mn or Np atom, are from rougher runs with fewer k-points, on the structure relaxed from parallel spins. With the two compared states relaxed and with the full k-points, the best other state of short period (spins opposed in none of the Mn–Np pairs at 4.11 Å, half at 4.12 Å and 3/5 of Mn–Mn at 5.82 Å) lies 37 meV per Mn or Np atom higher. An order that turns over less often, as with two layers up and two down, or unevenly, as with one spin in four, lies closer to parallel spins, at +21 meV per Mn or Np atom with the full k-points, but isn't counted as the best other state. At least one more order whose period is longer than the shortest in its direction lies closer too, and isn't counted either. The list leaves out further states, from +39 up.", "The electrons with a U may settle in several states, and this is the lowest that a search found in this cell."]}}